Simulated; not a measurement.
{"material": "amorphous MgSrO₂ on GaN", "family": "amorphous insulators on GaN and silicon carbide", "design": {"channel": "GaN", "host": "Sr", "guest": "Mg", "share": 0.5, "nitrogen": 0}, "what": "one cell of amorphous MgSrO₂", "formula": "Mg29Sr29O58", "method": "Quenched from the melt with the learned potential PET-MAD, which also gave the vibrations, and relaxed with its cell in r²SCAN (our DFT code). The gap with vibrations is from one snapshot, so its difference from the gap at rest is noisy. A gap is at Γ. It passes over one filled level for every 20 anions, and up to as many empty ones that are spread over fewer than ten atoms. The optical permittivity is from r²SCAN in VASP.", "check_against_measurements": {"summary": "Barriers for holes were compared with 18 photoemission values from three groups, mostly of simple oxides on GaN. A change of insulator within one group's values was 0.63 eV off, against 1.03 eV for predicting no change, but among the metal oxides alone it was hardly better than predicting no change. Barriers for electrons failed the same check (1.6 eV off, no better than no change), and oxynitrides, the interface's own dipole and the other properties are unchecked.", "properties": {"barrier for holes": {"bar": "missed, with an error in a change of 0.63 eV, where 0.5 was allowed and predicting no change gives 1.03", "least_change_taken_as_resolved": "0.65 eV"}}, "failed": {"barrier for electrons": "an error in a change of 1.63 eV, against a bar of 0.50 and 1.60 for predicting no change"}}, "known_limit": "Against 12 measured cases on GaN and SiC, ten of this method's conduction edges were within about 0.8 eV, as often high as low. MgO's was about 3 eV too low, and that of an oxide of Al and Ti 1.5 eV too high. So a change in the barrier for electrons between insulators was no better than predicting none.", "caveats": ["By our own rule, a cell is partly crystallised if its cations' strongest Bragg peak is over half a perfect crystal's. Glassy ones have 0.15 to 0.4 of it, and some lie between.", "The hybrid's gaps of these glasses can miss those of real films by about 2 eV either way. Silica's is 9.9 eV against a measured 8.9 (Afanas'ev and Stesmans, 2000), and MgO's barriers on GaN are 2.3 eV for holes and 0.1 for electrons, against a measured 1.2 and 2.8 (Supardan and colleagues, 2019)."], "quench_ps": 13.8, "partly_crystallised": false, "density_g_cm3": 3.699, "optical_permittivity_zz": 3.11, "gap_ev": {"r2scan": 2.831, "hse06": 3.761, "dielectric_dependent_pbe0": 5.105, "dielectric_dependent_pbe0_with_vibrations": 5.044}, "cations": {"Mg": {"anions_around": 4.034, "median_bond_angstrom": 1.987}, "Sr": {"anions_around": 5.483, "median_bond_angstrom": 2.527}}, "largest_force_left_ev_angstrom": 0.02, "structure_from_learned_potential": {"lattice_angstrom": [[12.311, 0.0, 0.0], [0.0, 12.311, 0.0], [0.0, 0.0, 12.311]], "sites_fractional": [["Mg", 0.7082, 0.9577, 0.5658], ["O", 0.8015, 0.4716, 0.9266], ["O", 0.5809, 0.5068, 0.5417], ["Sr", 0.5478, 0.4689, 0.7216], ["O", 0.8335, 0.5738, 0.5265], ["Sr", 0.3066, 0.8531, 0.0547], ["Mg", 0.5009, 0.217, 0.9061], ["Mg", 0.7992, 0.0792, 0.3336], ["O", 0.3919, 0.3831, 0.6545], ["Sr", 0.5223, 0.042, 0.1885], ["O", 0.8019, 0.9547, 0.4358], ["O", 0.6645, 0.1346, 0.2847], ["Sr", 0.5871, 0.7655, 0.7959], ["Sr", 0.1652, 0.9622, 0.6135], ["Sr", 0.4976, 0.6553, 0.2247], ["O", 0.2684, 0.6523, 0.0738], ["O", 0.741, 0.8927, 0.0892], ["Sr", 0.935, 0.9062, 0.1102], ["Sr", 0.0553, 0.296, 0.5155], ["O", 0.1072, 0.7279, 0.4299], ["Mg", 0.6987, 0.5396, 0.442], ["Mg", 0.7816, 0.8783, 0.9255], ["O", 0.1955, 0.6923, 0.8177], ["O", 0.4413, 0.6304, 0.7611], ["Mg", 0.1829, 0.599, 0.9471], ["Mg", 0.8618, 0.3201, 0.3124], ["O", 0.6379, 0.9294, 0.8897], ["O", 0.5868, 0.306, 0.0243], ["O", 0.0487, 0.3654, 0.9094], ["O", 0.4315, 0.4771, 0.1503], ["O", 0.5015, 0.2539, 0.4288], ["O", 0.3129, 0.8241, 0.6334], ["Sr", 0.8258, 0.7242, 0.6494], ["Sr", 0.0148, 0.874, 0.3627], ["Mg", 0.4318, 0.3338, 0.0796], ["Sr", 0.123, 0.6861, 0.6165], ["O", 0.2027, 0.5639, 0.2963], ["O", 0.786, 0.7342, 0.8517], ["O", 0.303, 0.0979, 0.605], ["Mg", 0.7447, 0.6176, 0.9508], ["Mg", 0.2051, 0.3582, 0.97], ["O", 0.7384, 0.3974, 0.3715], ["Sr", 0.9629, 0.5807, 0.3822], ["O", 0.8295, 0.0216, 0.6642], ["O", 0.9982, 0.8331, 0.6703], ["O", 0.4946, 0.0842, 0.0077], ["Mg", 0.703, 0.339, 0.9122], ["Mg", 0.9768, 0.163, 0.1576], ["O", 0.6009, 0.2923, 0.7888], ["Sr", 0.2715, 0.5079, 0.7168], ["Mg", 0.9563, 0.4969, 0.8705], ["Mg", 0.3941, 0.8934, 0.2951], ["Mg", 0.2753, 0.5123, 0.1641], ["Sr", 0.9725, 0.419, 0.0902], ["O", 0.8847, 0.1912, 0.4236], ["Mg", 0.3465, 0.1264, 0.0635], ["O", 0.4678, 0.0933, 0.7859], ["O", 0.8595, 0.2644, 0.1628], ["Mg", 0.9315, 0.487, 0.6212], ["Mg", 0.0809, 0.0158, 0.9235], ["Mg", 0.5726, 0.1147, 0.4176], ["O", 0.0254, 0.5958, 0.9921], ["Mg", 0.9493, 0.9625, 0.7468], ["O", 0.9052, 0.3306, 0.6417], ["O", 0.1179, 0.1709, 0.2472], ["Sr", 0.4636, 0.2127, 0.6296], ["O", 0.0278, 0.0739, 0.0514], ["O", 0.2341, 0.0309, 0.9794], ["O", 0.2951, 0.5798, 0.515], ["O", 0.625, 0.8312, 0.6124], ["O", 0.0484, 0.0401, 0.4814], ["O", 0.3415, 0.2574, 0.9604], ["O", 0.2777, 0.4808, 0.9078], ["O", 0.4194, 0.836, 0.8894], ["O", 0.2255, 0.3363, 0.4036], ["Sr", 0.0028, 0.7397, 0.8534], ["Mg", 0.4863, 0.98, 0.8924], ["O", 0.9258, 0.0397, 0.2522], ["Sr", 0.9499, 0.2312, 0.8106], ["Sr", 0.4157, 0.4228, 0.4682], ["Sr", 0.4838, 0.6912, 0.525], ["O", 0.07, 0.4894, 0.5401], ["O", 0.0009, 0.3942, 0.3089], ["Sr", 0.3219, 0.1604, 0.3517], ["Sr", 0.2723, 0.1356, 0.8048], ["O", 0.4161, 0.2195, 0.1877], ["O", 0.6352, 0.6571, 0.3558], ["O", 0.7861, 0.2016, 0.9019], ["O", 0.9371, 0.9209, 0.9026], ["O", 0.385, 0.7526, 0.3581], ["Sr", 0.589, 0.322, 0.258], ["O", 0.1208, 0.8735, 0.1675], ["Sr", 0.7281, 0.1453, 0.0696], ["Sr", 0.4433, 0.96, 0.5887], ["Mg", 0.2539, 0.6821, 0.3955], ["Mg", 0.3343, 0.7582, 0.7757], ["O", 0.1736, 0.3951, 0.1219], ["O", 0.4942, 0.8457, 0.1624], ["Sr", 0.0943, 0.684, 0.1744], ["O", 0.0749, 0.0656, 0.7729], ["Mg", 0.8986, 0.0538, 0.5272], ["O", 0.9146, 0.7396, 0.2583], ["Mg", 0.1609, 0.0293, 0.1446], ["Mg", 0.6003, 0.8315, 0.0433], ["Sr", 0.4298, 0.5893, 0.9664], ["Mg", 0.0184, 0.118, 0.3541], ["O", 0.9614, 0.5849, 0.7394], ["O", 0.317, 0.0077, 0.1966], ["O", 0.465, 0.0027, 0.3875], ["O", 0.6281, 0.0969, 0.5653], ["Mg", 0.1887, 0.4873, 0.4365], ["Sr", 0.7373, 0.2946, 0.5401], ["O", 0.6083, 0.675, 0.0043], ["Sr", 0.737, 0.8062, 0.2935], ["Mg", 0.1439, 0.3326, 0.2641], ["Sr", 0.679, 0.0997, 0.7723]]}, "structure_after_r2scan": {"lattice_angstrom": [[11.897, -0.045, -0.272], [-0.045, 12.559, -0.133], [-0.272, -0.133, 12.549]], "sites_fractional": [["Mg", 0.7075, 0.9602, 0.5743], ["O", 0.7985, 0.477, 0.9246], ["O", 0.6157, 0.5, 0.5518], ["Sr", 0.5564, 0.4725, 0.7238], ["O", 0.854, 0.5851, 0.5151], ["Sr", 0.3001, 0.8411, 0.0359], ["Mg", 0.4962, 0.2247, 0.9096], ["Mg", 0.8061, 0.0821, 0.3341], ["O", 0.3956, 0.3887, 0.6442], ["Sr", 0.5396, 0.0228, 0.1857], ["O", 0.7915, 0.9807, 0.4472], ["O", 0.6675, 0.1361, 0.2836], ["Sr", 0.5859, 0.7786, 0.7736], ["Sr", 0.1596, 0.9579, 0.6271], ["Sr", 0.4438, 0.6526, 0.2384], ["O", 0.2793, 0.6407, 0.0806], ["O", 0.7132, 0.8886, 0.0686], ["Sr", 0.9193, 0.9085, 0.1143], ["Sr", 0.0712, 0.3082, 0.507], ["O", 0.1, 0.7419, 0.4504], ["Mg", 0.7115, 0.5407, 0.4356], ["Mg", 0.7668, 0.8834, 0.9178], ["O", 0.2007, 0.7106, 0.843], ["O", 0.4489, 0.6266, 0.7829], ["Mg", 0.1878, 0.5983, 0.9483], ["Mg", 0.8757, 0.3202, 0.3183], ["O", 0.6488, 0.9502, 0.8382], ["O", 0.5845, 0.3159, 0.0271], ["O", 0.0428, 0.3635, 0.8994], ["O", 0.4213, 0.4648, 0.1604], ["O", 0.532, 0.2588, 0.44], ["O", 0.3183, 0.8246, 0.659], ["Sr", 0.82, 0.711, 0.6537], ["Sr", 0.9531, 0.8625, 0.4041], ["Mg", 0.4263, 0.3256, 0.0885], ["Sr", 0.1216, 0.6968, 0.632], ["O", 0.2021, 0.5818, 0.2978], ["O", 0.7699, 0.7319, 0.8563], ["O", 0.2959, 0.0917, 0.6018], ["Mg", 0.7419, 0.6185, 0.9539], ["Mg", 0.1997, 0.3591, 0.9674], ["O", 0.7498, 0.4032, 0.3656], ["Sr", 0.9803, 0.586, 0.3769], ["O", 0.8313, 0.0496, 0.6671], ["O", 0.982, 0.8316, 0.6777], ["O", 0.5118, 0.0871, 0.0114], ["Mg", 0.6998, 0.347, 0.9155], ["Mg", 0.9843, 0.1555, 0.1755], ["O", 0.5915, 0.3037, 0.7972], ["Sr", 0.2755, 0.5091, 0.7101], ["Mg", 0.957, 0.4989, 0.8645], ["Mg", 0.3879, 0.899, 0.2872], ["Mg", 0.2624, 0.5053, 0.1684], ["Sr", 0.9564, 0.4, 0.0684], ["O", 0.9005, 0.1943, 0.4214], ["Mg", 0.3528, 0.1184, 0.0616], ["O", 0.4602, 0.1087, 0.7981], ["O", 0.8673, 0.2605, 0.172], ["Mg", 0.9488, 0.4939, 0.6148], ["Mg", 0.0663, 0.0155, 0.9285], ["Mg", 0.5819, 0.1114, 0.4212], ["O", 0.0254, 0.5921, 0.9882], ["Mg", 0.9357, 0.964, 0.7489], ["O", 0.9147, 0.3416, 0.6302], ["O", 0.1218, 0.1761, 0.2702], ["Sr", 0.4521, 0.2096, 0.6313], ["O", 0.0229, 0.0733, 0.0603], ["O", 0.2334, 0.0278, 0.9736], ["O", 0.3223, 0.5874, 0.5029], ["O", 0.6407, 0.819, 0.5987], ["O", 0.0405, 0.0228, 0.4925], ["O", 0.3349, 0.2548, 0.9665], ["O", 0.2727, 0.4776, 0.901], ["O", 0.4523, 0.837, 0.9105], ["O", 0.2495, 0.3492, 0.3943], ["Sr", 0.9998, 0.7465, 0.8664], ["Mg", 0.5022, 0.9901, 0.8894], ["O", 0.9344, 0.0271, 0.2628], ["Sr", 0.9455, 0.2316, 0.7918], ["Sr", 0.4364, 0.4232, 0.4662], ["Sr", 0.5055, 0.6886, 0.5094], ["O", 0.0991, 0.4981, 0.5507], ["O", 0.0155, 0.3995, 0.333], ["Sr", 0.328, 0.1627, 0.3375], ["Sr", 0.2639, 0.1313, 0.8123], ["O", 0.4238, 0.2093, 0.1859], ["O", 0.6134, 0.6361, 0.3513], ["O", 0.7922, 0.2194, 0.9062], ["O", 0.9242, 0.9242, 0.9015], ["O", 0.3757, 0.781, 0.3782], ["Sr", 0.597, 0.3167, 0.258], ["O", 0.1104, 0.858, 0.0965], ["Sr", 0.7246, 0.1557, 0.0618], ["Sr", 0.4305, 0.9502, 0.5571], ["Mg", 0.248, 0.6979, 0.4109], ["Mg", 0.3454, 0.7555, 0.7948], ["O", 0.1618, 0.3884, 0.1219], ["O", 0.4837, 0.8289, 0.1678], ["Sr", 0.0862, 0.6868, 0.1603], ["O", 0.0678, 0.0625, 0.7795], ["Mg", 0.8965, 0.0777, 0.5336], ["O", 0.9084, 0.737, 0.2471], ["Mg", 0.1618, 0.0091, 0.1228], ["Mg", 0.5672, 0.8094, 0.035], ["Sr", 0.4445, 0.5562, 0.9793], ["Mg", 0.0341, 0.1006, 0.3676], ["O", 0.9667, 0.5882, 0.74], ["O", 0.3138, 0.9993, 0.1848], ["O", 0.4628, 0.0124, 0.3729], ["O", 0.599, 0.0769, 0.5744], ["Mg", 0.2058, 0.4943, 0.4324], ["Sr", 0.7291, 0.3201, 0.5322], ["O", 0.6204, 0.6597, 0.0444], ["Sr", 0.7089, 0.7366, 0.2204], ["Mg", 0.1445, 0.3327, 0.267], ["Sr", 0.6747, 0.1199, 0.7645]]}, "run_times": ["r²SCAN and HSE06 on the channel's crystal in our DFT code (4 atoms): 11 s on 16 vCPUs (Intel Xeon).", "melt, quench and vibrations of the glass with PET-MAD, 6 runs (116 atoms): 2,060 to 2,735 s each on 4 vCPUs (AMD EPYC).", "r²SCAN relaxation of the glass in our DFT code, 6 runs (116 atoms): 131 to 851 s each on 16 vCPUs (AMD EPYC).", "levels of the glass in our DFT code, once with HSE06 and twice with dielectric-dependent PBE0, 6 runs (116 atoms): 345 to 571 s each on 16 vCPUs (AMD EPYC, Intel Xeon).", "melt and quench of the insulator on the channel with PET-MAD, 10 runs (297 atoms): 733 to 1,614 s each on 16 vCPUs (AMD EPYC, Intel Xeon).", "r²SCAN relaxation of the stack in our DFT code, 10 runs (387 atoms): 489 to 1,126 s each on 16 vCPUs (AMD EPYC, Intel Xeon)."]}